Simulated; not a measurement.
{"formula": "ZrIrBi", "space_group": "F-43m", "property": "band gap under pressure", "method": {"name": "r²SCAN, from cells of slightly less and more volume with the shape and atoms relaxed, at 0 K", "program": "dft", "known_error": "In our tests of r²SCAN on nine mostly stiff crystals without moments, the gap's dE/d ln V was on average 1.0 eV from the measured one and its dE/dP 7 meV per GPa, though a soft crystal's error per GPa can be many times that."}, "notes": ["The slopes leave out spin–orbit coupling, which can change them.", "The remaining notes are on the crystal's structure and ground state.", "Without spin–orbit coupling, the gap in r²SCAN of a compound of Pb, Bi or Po can be far wider than the real one, as it is in PbTe and Bi₂Te₃.", "With spin–orbit coupling a gap in r²SCAN is usually too narrow, so it needn't be nearer the real one than the gap without."], "structure": {"cell": {"a": 6.443}, "sites": [["Zr", "4a", 0, 0, 0], ["Ir", "4c", 0.25, 0.25, 0.25], ["Bi", "4b", 0.5, 0.5, 0.5]], "relaxed_in": "r²SCAN", "starting_structure": "a calculated one, made by putting other elements into a structure from the Materials Project or the Crystallography Open Database and relaxing it with the learned potential PET-OMat"}, "values": {"gap_slope_with_pressure_meV_per_GPa": 54.7, "gap_slope_with_log_volume_eV": -7.99, "least_direct_gap_slope_with_log_volume_eV": -7.99, "hydrostatic_bulk_modulus_GPa": 146}, "ground_state": {"method": "r²SCAN", "program": "dft", "energy_above_hull_meV_per_atom": 0, "band_gap_eV": 0.55, "band_gap_with_spin_orbit_eV": 0.42, "magnetic_order": "none"}, "notes_on_the_results": {"notes": ["With 2% less and more volume (steps of 0.02 in ln V), and the shape and atoms relaxed, the pressure changes by +3.06 and −2.79 GPa, which is a bulk modulus of 146 GPa.", "The r²SCAN gap changes by +163 meV when squeezed and by −157 meV when stretched, so dE/d ln V is −7.99 eV and dE/dP is 54.7 meV per GPa.", "The gap stays direct, so the least direct gap has nearly the same slope."]}, "run_times": {"this_property": ["r²SCAN relaxation in a fixed cell, 3 runs (3 atoms, 8×8×8 k-mesh, 1 step): 5 to 7 s each on 4 vCPUs, summing to 18 s.", "r²SCAN single point with band energies, 3 runs (3 atoms, 7×7×7 k-mesh, bands at 32 k-points): 6 s each on 4 vCPUs (AMD EPYC), summing to 18 s.", "Together these used 2.4 vCPU-minutes."]}}